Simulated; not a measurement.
{"what": "Decomposition of WH2Cp2 in the gas", "formula": "WC10H12", "abbreviations": {"Cp": "cyclopentadienyl, C5H5"}, "about": "The first step by which one uncharged molecule falls into two, in the gas, which competes with atomic layer deposition. Routes of several steps, chains of radicals, reactions between molecules and those on surfaces weren't searched, and any of them can be far faster. The molecule is a precursor, a co-reactant or a possible by-product of a cycle that deposits a conductor, and may never have been made. Formulas show which atoms are joined, and no multiple bonds.", "method": {"program": "The DFT code, in Gaussian basis sets, with all electrons and scalar relativity (X2C), but for the values that are marked as in plane waves.", "search": "The learned potential OrbMol-v2 searched each species' shapes, conformers and spins. It also ranked the breaking of every bond outside a ring, and the usual eliminations, in which an atom or group moves through a ring of up to six to another that then leaves. It sought the saddles of up to six with low products. DFT followed the loss of each ligand from a metal, and what the potential found likeliest of the rest. Retro-ene steps, those that break two bonds of a ring, and most within one alkyl group weren't searched.", "structures": "The lowest few forms of each low spin, and the saddles, were relaxed in PBE0-D3(BJ), which also gave the harmonic vibrations. That used x2c-TZVPPall on C and H, and the energies' basis on other atoms.", "energies": "Single points on those structures, each with a search for lower electronic states, in x2c-TZVPPall (quadruple zeta from K on) with added diffuse functions, and with no counterpoise correction. Open shells are unrestricted, and so is a singlet where that lowers it. Each species has the spin that is lowest in ωB97M-V, which is the main method, and a saddle has the molecule's. ωB97M(2) is a double hybrid, which can fail badly for a partly filled d shell.", "CCSD(T)": "On restricted Hartree–Fock orbitals, in x2c-TZVPPall, plus MP2's change on going to x2c-QZVPPall with added diffuse functions. Hf to Hg instead have cc-pwCVTZ-PP and cc-pwCVQZ-PP, with core potentials. The valence is correlated, with any shells just under it. It isn't extrapolated to a complete basis.", "plane_waves": "Four functionals that are used on metals' surfaces are shown for comparison, and enter no rate. They are PAW single points on the same structures and spins, with 10 Å or more between periodic images, and cutoffs centred on 510 or 570 eV. RPBE has no dispersion, and optB88-vdW is close kin to rev-vdW-DF2, so their agreement shows little.", "thermal_terms": "An ideal gas of rigid rotors with unscaled harmonic vibrations, in one conformer. The entropy of modes under about 100 cm⁻¹ is damped by Grimme's formula. All the methods share these terms, and the spin–orbit shift.", "charges_and_bond_orders": "Intrinsic charges come from the DFT code's own form of intrinsic atomic orbitals, and bond orders are Wiberg–Mayer indices in similar orbitals.", "rates": "A channel with a saddle has transition-state theory's rate, with no tunnelling. One without is a rough ceiling, as no path was calculated: the equilibrium constant, times the rate at which its products would rejoin at every collision of hard spheres 5 Å across. That ceiling and kT/h cap every channel. A barrier to rejoining, a change of spin or the need to line up can make the real rate lower by powers of ten. Each is then slowed to 100 Pa of N2 by Lindemann and Hinshelwood's formula, with strong collisions and harmonic states. They're forward rates alone, and an error of 10 kJ/mol changes one 8-fold at 300 °C. The shared entropies' error can be tenfold too, and isn't in the spread."}, "check_against_measurements": "On 16 measured enthalpies of reductive elimination (of H2, CH4, SiH4 or a halogen, mostly from groups 13 and 14), ωB97M-V is off by a mean of 11 kJ/mol (3.7%), and passes the marks that were set beforehand. On 30 measured transition metals' bond enthalpies (nearly all to F, Cl or methyl, and none of them to Zr or Hf), ωB97M-V is off by a mean of 18 kJ/mol (4.8%), and passes the marks that were set beforehand. Those had too few cases like this molecule's fastest channel to check it. Against 5 measured rates of silanes' and aluminium alkyls' eliminations at high pressure, the rates were off by a mean factor of 18.1 in ωB97M-V, 19.8 in PBE0-D3(BJ) and 86.0 in r²SCAN-D4. As free-energy barriers, in ωB97M-V, 8 differences between them of over 0.2 eV (0.68 on average) were 29% off, and 100% had the right sign. So ωB97M-V missed our pass mark (tenfold, with differences under 50% off and 85% right in sign). No transition metal's rate was checked, nor the slowing at low pressure.", "searched": {"starts_of_the_molecule": 42, "channels_ranked_by_the_learned_potential": 9, "saddles_sought": 1, "saddles_that_it_found": 1}, "doubts": ["Some of these results are doubtful; see the notes after them."], "channels": [{"reaction": "WH2Cp2 → WCp2 + H2", "how": "an elimination", "products_less_the_molecule": {"enthalpy_at_298_K_kJ_per_mol": {"ωB97M-V": 169.7, "PBE0-D3(BJ)": 177.4, "r²SCAN-D4": 175.6, "ωB97M(2)": 196.6, "CCSD(T)": 183.0}, "agreement": "They agree on its sign, and span 27 kJ/mol, or 16% of ωB97M-V's.", "the_same_in_plane_waves": {"rev-vdW-DF2": 187.7, "r²SCAN+rVV10": 176.0, "optB88-vdW": 182.4, "RPBE": 148.6}, "spin–orbit_shift_within_those_kJ_per_mol (self-consistent two-component PBE0's)": -1.9, "PBE0-D3(BJ)_entropy_at_298_K_and_1_bar_J_per_mol_K": 160}, "spin": "Reaching the products' lowest spins needs a change of spin, whose crossing wasn't calculated.", "saddle": "The learned potential found a saddle, but neither PBE0-D3(BJ) nor ωB97M-V gave one from it that joins these. It's counted at its ceiling, as such a step's reverse often has no barrier.", "ceiling_on_the_forward_rate_at_300_°C": {"log10_per_s_in_100_Pa_of_N2": {"ωB97M-V": 3.2, "PBE0-D3(BJ)": 2.5, "r²SCAN-D4": 2.7, "ωB97M(2)": 0.8, "CCSD(T)": 2.0}, "in_ωB97M-V": {"at_high_pressure": {"log10_per_s": 3.3, "Arrhenius_energy_kJ_per_mol": 168, "log10_of_the_prefactor_per_s": 18.5}, "log10_of_the_share_of_10_Pa_of_this_reactant_that_this_step_alone_would_split_at_equilibrium": -1.6}}}, {"reaction": "WH2Cp2 → WHCp2 + H", "how": "a ligand leaves the metal", "products_less_the_molecule": {"enthalpy_at_298_K_kJ_per_mol": {"ωB97M-V": 304.9, "PBE0-D3(BJ)": 299.1, "r²SCAN-D4": 303.9, "ωB97M(2)": 318.4, "CCSD(T)": 312.8}, "agreement": "They agree on its sign, and span 19 kJ/mol, or 6% of ωB97M-V's.", "the_same_in_plane_waves": {"rev-vdW-DF2": 318.9, "r²SCAN+rVV10": 303.9, "optB88-vdW": 315.4, "RPBE": 285.2}, "spin–orbit_shift_within_those_kJ_per_mol (self-consistent two-component PBE0's)": -1.2, "PBE0-D3(BJ)_entropy_at_298_K_and_1_bar_J_per_mol_K": 126}, "ceiling_on_the_forward_rate_at_300_°C": {"log10_per_s_in_100_Pa_of_N2": {"ωB97M-V": -10.7, "PBE0-D3(BJ)": -10.1, "r²SCAN-D4": -10.6, "ωB97M(2)": -11.9, "CCSD(T)": -11.4}, "in_ωB97M-V": {"at_high_pressure": {"log10_per_s": -10.7, "Arrhenius_energy_kJ_per_mol": 305, "log10_of_the_prefactor_per_s": 17.1}, "log10_of_the_share_of_10_Pa_of_this_reactant_that_this_step_alone_would_split_at_equilibrium": -8.6}}}, {"reaction": "WH2Cp2 → WH2Cp + Cp", "how": "a ligand leaves the metal", "products_less_the_molecule": {"enthalpy_at_298_K_kJ_per_mol": {"ωB97M-V": 517.8, "PBE0-D3(BJ)": 524.1, "r²SCAN-D4": 510.1, "ωB97M(2)": 580.8, "CCSD(T)": 551.2}, "agreement": "They agree on its sign, and span 71 kJ/mol, or 14% of ωB97M-V's.", "the_same_in_plane_waves": {"rev-vdW-DF2": 543.5, "r²SCAN+rVV10": 517.5, "optB88-vdW": 523.6, "RPBE": 452.2}, "spin–orbit_shift_within_those_kJ_per_mol (self-consistent two-component PBE0's)": -5.0, "PBE0-D3(BJ)_entropy_at_298_K_and_1_bar_J_per_mol_K": 264}, "spin": "Reaching the products' lowest spins needs a change of spin, whose crossing wasn't calculated.", "ceiling_on_the_forward_rate_at_300_°C": {"log10_per_s_in_100_Pa_of_N2": {"ωB97M-V": -23.7, "PBE0-D3(BJ)": -24.3, "r²SCAN-D4": -23.0, "ωB97M(2)": -29.5, "CCSD(T)": -26.8}, "in_ωB97M-V": {"at_high_pressure": {"log10_per_s": -23.7, "Arrhenius_energy_kJ_per_mol": 515, "log10_of_the_prefactor_per_s": 23.3}, "log10_of_the_share_of_10_Pa_of_this_reactant_that_this_step_alone_would_split_at_equilibrium": -14.7}}}], "these_channels_together": {"conditions": "10 Pa of the vapour in 100 Pa of N2. In ωB97M-V at 300 °C the fastest is WH2Cp2 → WCp2 + H2, which has only a ceiling. It's for single molecules, with no oligomer counted.", "fastest_of_them_at_300_°C": "the same in every method", "log10_of_the_ceiling_on_the_forward_rate_per_s": {"100 °C": {"ωB97M-V": -4.9, "PBE0-D3(BJ)": -6.0, "r²SCAN-D4": -5.8, "ωB97M(2)": -8.7, "CCSD(T)": -6.8}, "200 °C": {"ωB97M-V": 0.0, "PBE0-D3(BJ)": -0.8, "r²SCAN-D4": -0.6, "ωB97M(2)": -2.9, "CCSD(T)": -1.4}, "300 °C": {"ωB97M-V": 3.2, "PBE0-D3(BJ)": 2.5, "r²SCAN-D4": 2.7, "ωB97M(2)": 0.8, "CCSD(T)": 2.0}, "400 °C": {"ωB97M-V": 5.3, "PBE0-D3(BJ)": 4.8, "r²SCAN-D4": 4.9, "ωB97M(2)": 3.4, "CCSD(T)": 4.4}}, "spread_across_methods_in_powers_of_ten": {"100 °C": 3.8, "200 °C": 3.0, "300 °C": 2.4, "400 °C": 1.9}, "°C_at_which_the_ceiling_on_the_forward_rate_reaches_0.01_per_s": {"ωB97M-V": 155, "PBE0-D3(BJ)": 175, "r²SCAN-D4": 170, "ωB97M(2)": 220, "CCSD(T)": 185}, "°C_at_which_WH2Cp2 → WCp2 + H2_alone_would_split_1%_of_10_Pa_of_its_reactant_at_equilibrium": {"ωB97M-V": 270, "PBE0-D3(BJ)": 295, "r²SCAN-D4": 290, "ωB97M(2)": 355, "CCSD(T)": 310}}, "species": [{"species": "WH2Cp2", "spin_in_ωB97M-V": "singlet", "spins_relaxed_in_DFT": ["singlet"], "in_PBE0-D3(BJ)": {"ligands": [{"ligand": "Cp", "count": 2, "distances_Å": {"W–C": [2.216, 2.26, 2.26, 2.33, 2.33]}, "summed_bond_order": 1.83, "intrinsic_charge_e": -0.22}, {"ligand": "H", "count": 2, "distances_Å": {"W–H": [1.692]}, "summed_bond_order": 0.76, "intrinsic_charge_e": -0.13}], "centre's_charge_e": {"intrinsic": 0.7, "Bader": 1.53}, "dipole_moment_D": 1.36, "highest_filled_level_eV": -4.78, "orbital_gap_eV": 4.49, "zero_point_energy_kJ_per_mol": 487.9, "entropy_at_298_K_J_per_mol_K": 390, "atoms_Å": "W 0.000 0.000 0.000; C 1.384 -0.975 -1.431; H 2.037 -1.780 -1.141; C 1.715 0.419 -1.410; H 2.654 0.858 -1.116; C 0.603 1.115 -1.956; H 0.523 2.183 -2.062; C -0.398 0.183 -2.289; H -1.368 0.423 -2.691; C 0.060 -1.122 -1.961; H -0.462 -2.043 -2.152; C 1.046 -0.081 2.002; H 2.001 0.371 2.210; C -0.226 0.494 2.266; H -0.399 1.495 2.626; C -1.226 -0.439 1.932; H -2.288 -0.268 1.996; C -0.607 -1.623 1.450; H -1.112 -2.533 1.171; C 0.808 -1.406 1.510; H 1.566 -2.133 1.272; H -0.140 1.673 0.218; H -1.647 0.267 -0.284"}}, {"species": "WHCp2", "spin_in_ωB97M-V": "doublet", "spins_relaxed_in_DFT": ["doublet"], "in_PBE0-D3(BJ)": {"ligands": [{"ligand": "Cp", "count": 2, "distances_Å": {"W–C": [2.215, 2.215, 2.304, 2.304, 2.348]}, "summed_bond_order": 1.82, "intrinsic_charge_e": -0.31}, {"ligand": "H", "count": 1, "distances_Å": {"W–H": [1.698]}, "summed_bond_order": 0.79, "intrinsic_charge_e": -0.15}], "centre's_charge_e": {"intrinsic": 0.77, "Bader": 1.42}, "atoms_Å": "W 0.000 0.000 0.000; C -1.593 1.430 -0.570; H -2.644 1.200 -0.516; C -0.766 1.315 -1.730; H -1.060 0.918 -2.688; C 0.514 1.814 -1.400; H 1.368 1.827 -2.057; C 0.512 2.246 -0.055; H 1.349 2.675 0.472; C -0.795 2.012 0.477; H -1.140 2.297 1.458; C 0.830 -1.333 1.686; H 1.680 -1.061 2.291; C 0.868 -2.120 0.514; H 1.760 -2.517 0.057; C -0.443 -2.261 0.006; H -0.721 -2.811 -0.878; C -1.326 -1.544 0.872; H -2.401 -1.514 0.797; C -0.531 -0.965 1.923; H -0.902 -0.422 2.777; H 1.408 -0.310 -0.897"}}, {"species": "H", "spin_in_ωB97M-V": "doublet"}, {"species": "WH2Cp", "spin_in_ωB97M-V": "quartet", "spins_relaxed_in_DFT": ["doublet", "quartet"], "other_low_spins'_electronic_energies_over_it_kJ_per_mol": {"doublet": {"ωB97M-V": 13.0, "PBE0-D3(BJ)": 6.2, "r²SCAN-D4": 2.6, "ωB97M(2)": -6.3}}, "in_PBE0-D3(BJ)": {"ligands": [{"ligand": "Cp", "count": 1, "distances_Å": {"W–C": [2.315, 2.315, 2.352, 2.353, 2.363]}, "summed_bond_order": 1.54, "intrinsic_charge_e": -0.26}, {"ligand": "H", "count": 2, "distances_Å": {"W–H": [1.75]}, "summed_bond_order": 0.77, "intrinsic_charge_e": -0.33}], "centre's_charge_e": {"intrinsic": 0.92, "Bader": 1.37}, "atoms_Å": "W 0.000 0.000 0.000; C -0.913 -1.222 1.790; H -1.970 -1.436 1.827; C 0.079 -2.023 1.198; H -0.076 -2.965 0.696; C 1.327 -1.344 1.337; H 2.280 -1.704 0.979; C 1.116 -0.155 2.077; H 1.867 0.565 2.360; C -0.279 -0.047 2.298; H -0.777 0.763 2.807; H 0.710 1.424 -0.728; H -1.087 -0.377 -1.313"}}, {"species": "Cp", "spin_in_ωB97M-V": "doublet", "in_PBE0-D3(BJ)": {"bond_lengths_Å": {"C–H": [1.08], "C–C": [1.36, 1.37, 1.42, 1.44, 1.47]}, "atoms_Å": "C 0.000 0.000 0.000; H 0.212 0.166 -1.048; C 0.111 0.969 1.029; H 0.420 1.994 0.902; C -0.247 0.355 2.200; H -0.275 0.806 3.182; C -0.596 -1.044 1.906; H -0.916 -1.769 2.640; C -0.442 -1.245 0.572; H -0.614 -2.160 0.027"}}, {"species": "WCp2", "spin_in_ωB97M-V": "triplet", "spins_relaxed_in_DFT": ["singlet", "triplet", "quintet"], "other_low_spins'_electronic_energies_over_it_kJ_per_mol": {"broken-symmetry singlet": {"ωB97M-V": 16.5, "PBE0-D3(BJ)": 16.5, "r²SCAN-D4": 16.1, "ωB97M(2)": 15.5}}, "in_PBE0-D3(BJ)": {"ligands": [{"ligand": "Cp", "count": 2, "distances_Å": {"W–C": [2.218, 2.233, 2.282, 2.308, 2.339]}, "summed_bond_order": 1.79, "intrinsic_charge_e": -0.4}], "centre's_charge_e": {"intrinsic": 0.81, "Bader": 1.27}, "atoms_Å": "W 0.000 0.000 0.000; C -0.682 -1.341 1.629; H -0.454 -1.193 2.672; C -1.867 -0.902 0.952; H -2.661 -0.310 1.379; C -1.831 -1.408 -0.371; H -2.568 -1.221 -1.137; C -0.640 -2.151 -0.538; H -0.331 -2.649 -1.444; C 0.085 -2.121 0.692; H 0.999 -2.652 0.902; C 0.188 2.271 0.118; H -0.575 2.910 0.532; C 1.242 1.629 0.848; H 1.451 1.749 1.899; C 2.041 0.899 -0.101; H 2.950 0.360 0.112; C 1.470 1.105 -1.394; H 1.832 0.687 -2.320; C 0.342 1.945 -1.253; H -0.317 2.252 -2.051"}}, {"species": "H2", "spin_in_ωB97M-V": "singlet", "in_PBE0-D3(BJ)": {"bond_lengths_Å": {"H–H": [0.74]}, "atoms_Å": "H 0.000 0.000 0.000; H -0.017 0.678 -0.309"}}], "relaxed_again_in_plane_waves": {"method": "From the same search, relaxed in rev-vdW-DF2 with the spin held, and with vibrations by finite differences. Its entropy is harmonic, at 1 bar, with softer modes raised to 50 cm⁻¹.", "species": [{"species": "WH2Cp2", "in_rev-vdW-DF2": {"spin": "singlet", "entropy_at_298_K_J_per_mol_K": 401, "wavenumbers_cm⁻¹_(imaginary_as_negative)": "70 105 141 282 318 336 376 381 399 558 584 584 590 610 699 741 744 774 784 797 811 815 822 825 828 836 839 859 894 896 932 974 980 982 992 1031 1040 1056 1057 1094 1096 1237 1238 1322 1331 1349 1358 1404 1405 1411 1412 1916 1929 3146 3149 3151 3152 3161 3162 3162 3163 3173 3173"}}]}, "notes_on_the_results": {"doubts": ["The fastest channel, WH2Cp2 → WCp2 + H2, needs a change of spin, so its real rate may be lower by many powers of ten.", "ωB97M-V's energy of WH2Cp2 → WH2Cp + Cp is 33 kJ/mol below CCSD(T)'s 580 (both electronic), so the main value is unsure.", "The energy of WH2Cp2 → WH2Cp + Cp by ωB97M(2) lies 57 kJ/mol outside the other functionals' 539 to 553 (all electronic). Either side may be wrong.", "The methods disagree on the spin of WH2Cp: the doublet is lower in ωB97M(2). Every value is for the quartet."]}, "run_times": ["search over shapes, conformers and spins, with the learned potential OrbMol-v2, 6 runs (2 to 23 atoms): 13 to 306 s each on 4 vCPUs (AMD EPYC, Intel Xeon).", "rev-vdW-DF2 relaxations and vibrations in plane waves, in the DFT code (23 atoms): 846 s on 16 vCPUs (AMD EPYC).", "single points in four functionals in plane waves, in the DFT code, 4 runs (21 to 23 atoms): 65 to 141 s each on 16 vCPUs (AMD EPYC).", "PBE0-D3(BJ) relaxations and vibrations, in the DFT code, 3 runs (21 to 23 atoms): 263 to 1,874 s each on 16 vCPUs (AMD EPYC).", "single points in four functionals, with PBE0's charges and bond orders, in the DFT code, 4 runs (21 to 23 atoms): 154 to 527 s each on 16 vCPUs (AMD EPYC).", "survey of the ways to fall apart, with the learned potential OrbMol-v2 (23 atoms): 147 s on 4 vCPUs (AMD EPYC).", "PBE0 single points without and with spin–orbit coupling, in the DFT code, 3 runs (21 to 23 atoms): 25 to 219 s each on 8 vCPUs (AMD EPYC).", "CCSD(T) in a triple-zeta basis, and MP2 in a quadruple-zeta one, in the DFT code, 3 runs (21 to 23 atoms): 33 to 192 s each on one H200.", "PBE0-D3(BJ) relaxations and vibrations, in the DFT code, 3 runs (1 to 10 atoms): 3 to 33 s each on 4 vCPUs (AMD EPYC).", "single points in four functionals, with PBE0's charges and bond orders, in the DFT code, 3 runs (1 to 10 atoms): 4 to 36 s each on 4 vCPUs (AMD EPYC).", "PBE0 single points without and with spin–orbit coupling, in the DFT code, 4 runs (1 to 13 atoms): 2 to 103 s each on 4 vCPUs (AMD EPYC).", "CCSD(T) in a triple-zeta basis, and MP2 in a quadruple-zeta one, in the DFT code, 2 runs (1 to 2 atoms): 2 to 3 s each on 4 vCPUs (AMD EPYC).", "single points in four functionals in plane waves, in the DFT code, 4 runs (1 to 13 atoms): 44 to 130 s each on 8 vCPUs (AMD EPYC).", "PBE0-D3(BJ) relaxations and vibrations, in the DFT code (13 atoms): 640 s on 8 vCPUs (AMD EPYC).", "single points in four functionals, with PBE0's charges and bond orders, in the DFT code, 2 runs (13 atoms): 208 to 356 s each on 8 vCPUs (AMD EPYC).", "CCSD(T) in a triple-zeta basis, and MP2 in a quadruple-zeta one, in the DFT code (13 atoms): 690 s on 16 vCPUs (AMD EPYC).", "CCSD(T) in a triple-zeta basis, and MP2 in a quadruple-zeta one, in the DFT code (10 atoms): 84 s on 8 vCPUs (AMD EPYC).", "search for a saddle point, with the learned potential OrbMol-v2 (23 atoms): 948 s on 4 vCPUs (AMD EPYC).", "PBE0-D3(BJ) saddle search and vibrations, in the DFT code (23 atoms): 1,262 s on 16 vCPUs (AMD EPYC).", "ωB97M-V saddle search, relaxations and vibrations, in the DFT code (23 atoms): 2,464 s on 16 vCPUs (AMD EPYC)."]}